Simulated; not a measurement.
{"formula": "Sr3AlSb3", "space_group": "Cmce", "property": "lattice thermal conductivity", "of": {"temperature_K": 600}, "method": {"name": "the phonons' Boltzmann equation with three-phonon, four-phonon and isotope scattering, and wave-like tunnelling between branches, on forces from r²SCAN+rVV10", "program": "The DFT code, phono3py 4.13 and FourPhonon 1.3, with our own scripts for the force constants", "known_error": "In our test of r²SCAN near 300 K on 44 crystals that are bonded in three dimensions, it lay typically 13% above single crystals' measured values and 50% above polycrystals', and one in ten was off by a factor of 2."}, "notes": ["The crystal is taken as perfectly ordered, and any mixing of its elements on one kind of site, as in a solid solution, would usually lower the conductivity, and greatly if their masses differ widely.", "The conductivity is a mean over directions, for the perfect lattice as it is at 0 K, whether or not that survives to this temperature.", "The force constants were fitted to the forces in 50 randomly displaced supercells, with Born charges found by perturbation theory with r²SCAN.", "The strongest bonds set the cubic forces' share, which says little of a loosely held atom.", "The carriers' medians are weighted by the heat that each mode carries, and that of the free path needn't be the product of the other two. These medians follow whichever modes still carry the heat, so more scattering can raise them.", "Branches are counted from the lowest at each wavevector.", "The phonons' mesh has 210 wavevectors, and a listed mode's share of the heat is that of all its equivalent wavevectors together. The modes nearest Γ also stand for the longer waves that the mesh misses, so their shares, and those of the lowest frequencies, depend on the mesh.", "Tunnelling between branches is in the conductivity, and is left out of the shares of the heat and of the medians.", "An element's sites are numbered in the order in which the structure lists them.", "Wavevectors q are in the reciprocal axes of the conventional cell.", "The values leave out spin–orbit coupling.", "The remaining notes are on the crystal's structure and ground state.", "Without spin–orbit coupling, a narrow gap in r²SCAN+rVV10 of a compound of Sb, Te, Hg or Tl can be too wide as well as too narrow.", "With spin–orbit coupling a gap in r²SCAN+rVV10 is usually too narrow, so it needn't be nearer the real one than the gap without."], "caution": "The crystal's structure or ground state is in some doubt; see the notes after the results.", "values": {"conductivity_W_per_m_K": 0.82, "conductivity_by_axis_W_per_m_K": {"a": 0.76, "b": 0.77, "c": 0.93}, "isotopically_pure_conductivity_W_per_m_K": 0.82, "conductivity_in_100_nm_grains_W_per_m_K": 0.67, "conductivity_by_axis_within_one_100_nm_grain_W_per_m_K": {"a": 0.63, "b": 0.64, "c": 0.73}, "frequency_below_which_heat_is_carried_in_100_nm_grains_cm-1": {"50%": 36, "90%": 86}, "percent_of_heat_by_the_lowest_three_branches_in_100_nm_grains": 54, "lattice_thermal_diffusivity_mm2_per_s": 0.68, "isochoric_heat_capacity_MJ_per_m3_K": 1.2, "heat_carriers": {"median_free_path_nm": 15, "median_speed_km_per_s": 1.9, "median_lifetime_ps": 7.7, "percent_of_heat_capacity_that_carries_half_the_heat": 0.57}, "frequency_below_which_heat_is_carried_cm-1": {"50%": 31, "90%": 79}, "percent_of_heat_by_frequency_cm-1": {"0 to 10": 3, "10 to 20": 25, "20 to 30": 20, "30 to 40": 19, "40 to 50": 12, "50 to 60": 5, "60 to 70": 3, "70 to 80": 4, "80 to 90": 3, "90 to 100": 2, "over 100": 5}, "percent_of_heat_by_branch": {"1": 28, "2": 21, "3": 15, "4": 7, "5": 4, "6": 4, "7 to 84": 22}, "modes_that_carry_the_most_heat": [{"branch": 2, "at": "q = (0, 0, 1/5)", "equivalent_wavevectors": 2, "frequency_cm-1": 10, "speed_km_per_s": 2.0, "lifetime_ps": 110, "percent_of_heat": 4.4}, {"branch": 4, "at": "q = (1/3, 1/7, 1/5)", "equivalent_wavevectors": 8, "frequency_cm-1": 36, "speed_km_per_s": 3.2, "lifetime_ps": 8.8, "percent_of_heat": 3.6}, {"branch": 1, "at": "q = (0, 0, 1/5)", "equivalent_wavevectors": 2, "frequency_cm-1": 10, "speed_km_per_s": 1.9, "lifetime_ps": 98, "percent_of_heat": 3.4}, {"branch": 1, "at": "q = (1/3, 0, 1/5)", "equivalent_wavevectors": 4, "frequency_cm-1": 15, "speed_km_per_s": 2.0, "lifetime_ps": 38, "percent_of_heat": 2.9}, {"branch": 2, "at": "q = (0, 1/7, 0)", "equivalent_wavevectors": 2, "frequency_cm-1": 14, "speed_km_per_s": 2.0, "lifetime_ps": 45, "percent_of_heat": 2.8}, {"branch": 1, "at": "q = (1/3, 1/7, 0)", "equivalent_wavevectors": 4, "frequency_cm-1": 18, "speed_km_per_s": 2.0, "lifetime_ps": 29, "percent_of_heat": 2.7}, {"branch": 3, "at": "q = (0, 1/7, 1/5)", "equivalent_wavevectors": 4, "frequency_cm-1": 32, "speed_km_per_s": 3.5, "lifetime_ps": 9.2, "percent_of_heat": 2.6}, {"branch": 3, "at": "q = (1/3, 0, 1/5)", "equivalent_wavevectors": 4, "frequency_cm-1": 27, "speed_km_per_s": 3.5, "lifetime_ps": 11, "percent_of_heat": 2.5}], "heat_capacity_weighted_anharmonic_linewidth_percent_of_frequency": 3.2, "cubic_forces_at_classical_thermal_displacements_percent_of_harmonic": 28, "four_phonon_percent_of_heat_carrying_phonons_scattering": 12, "tunnelling_percent_of_conductivity": 23}, "structure": {"cell": {"a": 20.419, "b": 6.906, "c": 13.525}, "sites": [["Sr", "8f", 0, 0.1888, 0.1466], ["Sr", "16g", 0.1758, 0.1968, 0.8702], ["Al", "8d", 0.4138, 0, 0], ["Sb", "8f", 0, 0.2126, 0.3929], ["Sb", "16g", 0.1605, 0.2114, 0.6223]], "relaxed_in": "r²SCAN+rVV10", "starting_structure": "a calculated one from the Materials Project"}, "ground_state": {"method": "r²SCAN+rVV10", "program": "dft", "energy_above_hull_meV_per_atom": 0, "magnetic_order": "none"}, "notes_on_the_results": {"notes": ["The conductivity would be 14% higher without four-phonon scattering, and unchanged in the relaxation-time approximation.", "Our own correction for the longest sound waves, which phono3py's mesh samples poorly, gives 12% of the conductivity.", "The grains' walls are taken to scatter every phonon. The conductivity in grains includes 0.19 W/(m K) of tunnelling, which was calculated again with the walls' scattering added to the modes' widths. The values by axis within one grain include tunnelling.", "Tunnelling isn't calculated again for the mean values without four-phonon scattering and with one isotope of each element, but is held at 0.19 W/(m K).", "By the fitted force constants, the lowest optical mode at Γ is 33 cm⁻¹, moving the atoms mostly along a, with 58% of its kinetic energy on Sb (41% on Sb2 and 17% on Sb1) and 38% on Sr (23% on Sr2 and 15% on Sr1); and the lowest mode of the waves that double the cell, at q = (0, 0, 1/2), is 22 cm⁻¹, moving the atoms mostly along a, with 56% of its kinetic energy on Sb (38% on Sb2 and 18% on Sb1) and 40% on Sr (26% on Sr2 and 14% on Sr1). Under 40 cm⁻¹ the fit can be off by tens of cm⁻¹, and can hide a weak instability. A mode can be low because its atoms are heavy, so these shares needn't show which atom is held most loosely.", "A separate calculation of its harmonic spectrum, by frozen waves, found no imaginary mode at its own wavevectors.", "The remaining notes are on the crystal's structure and ground state.", "The ground state's band edges weren't searched for again with spin–orbit coupling, so its gap with that may be too wide."]}, "run_times": {"this_property": ["Drawing of randomly displaced supercells: 2 s on 4 vCPUs (AMD EPYC).", "r²SCAN+rVV10 single point, 54 runs: from 23 s (84 atoms, 3 k-points) to 3.0 min (140 atoms, 2×2×2 k-mesh) on 16 vCPUs (AMD EPYC), summing to 48 min.", "r²SCAN DFPT permittivity and Born charges with their ground state (28 atoms, 48 k-points, further k-points of its own for the field's response): 12 s on one H100 GPU.", "phono3py and FourPhonon, phonon Boltzmann transport with three-phonon scattering and randomly sampled four-phonon processes, after a fit of force constants to given forces (28 atoms, 210 three-phonon q-points): 4.3 min on 16 vCPUs (AMD EPYC).", "Together these used 14 vCPU-hours and 12 s of an H100."]}}